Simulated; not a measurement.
{"formula": "Rh5Pt6Cu", "space_group": "Immm", "property": "Bader charges", "method": {"name": "r²SCAN, with Bader's analysis of the density", "program": "our DFT code", "known_error": "In our tests on over 100 crystals, our DFT code's and VASP's mean charges of an element differed by 0.01 e in the median, and by about 0.3 e at most, in perchlorates, where our DFT code's match a calculation with all the electrons."}, "notes": ["Sites are numbered by element in the order of the structure's list, and are given only where an element's atoms differ by 0.05 e or more.", "A Bader charge is not an oxidation state: in a salt it's usually smaller, and in an alloy it also counts how the atoms share the space.", "Our own script averages the atoms' charges, and gives any maximum of the density on a bond between two like atoms of a non-metal or metalloid to those atoms.", "Electrons between the atoms, as in an electride, count as an atom's unless the density has a maximum there.", "The values leave out spin–orbit coupling.", "The remaining notes are on the crystal's structure and ground state.", "The magnetic orders were compared without spin–orbit coupling, which is strong on Rh, and can change which is lowest.", "r²SCAN can give a metal moments that are too large, or that the real one lacks, and can choose the wrong order."], "structure": {"cell": {"a": 3.861, "b": 7.744, "c": 11.566}, "sites": [["Rh", "2a", 0, 0, 0], ["Rh", "4i", 0, 0, 0.3328], ["Rh", "4j", 0.5, 0, 0.166], ["Pt", "4h", 0, 0.2462, 0.5], ["Pt", "8l", 0, 0.2524, 0.1657], ["Cu", "2d", 0.5, 0, 0.5]], "relaxed_in": "r²SCAN", "starting_structure": "a calculated one from the Alexandria database"}, "values": {"mean_charges_e": {"Rh": 0.19, "Pt": -0.23, "Cu": 0.41}, "charges_of_unlike_sites_e": {"Rh1": 0.23, "Rh2": 0.18, "Rh3": 0.18}, "mean_basin_volumes_Å3": {"Rh": 13.6, "Pt": 15.8, "Cu": 10.1}}, "ground_state": {"method": "r²SCAN", "program": "our DFT code", "energy_above_hull_meV_per_atom": 23, "magnetic_order": "ferromagnetic"}, "run_times": {"this_property": ["Our DFT code, r²SCAN single point with Bader charges (12 atoms, 640 k-points, spin-polarised): 77 s on 16 vCPUs (AMD EPYC)."]}}